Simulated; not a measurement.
{"formula": "C2H4N8O2Zn", "space_group": "C2/c", "property": "refractive index and optical absorption", "method": {"name": "r²SCAN+rVV10 by independent particles, moved to HSE06's gap, without excitons, local fields, phonons or spin–orbit coupling", "program": "dft", "known_error": "In our tests on 54 crystals with direct gaps over 1.2 eV, it missed the refractive index measured below the gap by 3% on average, while Abbe numbers were about a quarter too high, and absorption near the edge was often only half the measured."}, "notes": ["Local fields would lower the index and the absorption most for light polarised perpendicular to its chains.", "Coordinates of k are in the reciprocal axes of the conventional cell.", "The remaining notes are on the crystal's structure and ground state.", "The gap in r²SCAN+rVV10 is typically 20 to 30% too narrow, by our tests."], "values": {"refractive_index_at_long_wavelengths": 1.75, "electronic_permittivity": 3.07, "refractive_index_at_589_nm": 1.78, "refractive_index_at_589_nm_by_polarisation": {"at 13° from c": 1.53, "along b": 1.84, "at 51° from a": 1.95}, "birefringence_at_long_wavelengths": 0.386, "birefringence_at_589_nm": 0.416, "abbe_number": 36, "onset_of_direct_absorption_at_1_per_μm_eV": 5.78, "onset_above_band_gap_eV": 0.14, "onset_of_direct_absorption_at_10_per_μm_eV": 5.81, "direct_absorption_at_589_nm_per_μm": 0, "efficiency_of_an_ideal_solar_cell_0.5_μm_thick_by_direct_absorption_percent": 0.0}, "structure": {"cell": {"a": 10.687, "b": 10.424, "c": 7.486, "beta": 127.69}, "sites": [["Zn", "4e", 0, 0.2138, 0.25], ["C", "8f", 0.0835, 0.4943, 0.3418], ["O", "8f", 0.005, 0.2211, 0.5284], ["N", "8f", 0.1638, 0.3842, 0.4025], ["N", "8f", 0.1755, 0.4093, 0.9759], ["N", "8f", 0.1834, 0.038, 0.8757], ["N", "8f", 0.1906, 0.0848, 0.42], ["H", "8f", 0.0458, 0.1504, 0.6367], ["H", "8f", 0.0771, 0.2686, 0.9779]], "relaxed_in": "r²SCAN+rVV10", "starting_structure": "a measured one from the Crystallography Open Database"}, "ground_state": {"method": "r²SCAN+rVV10", "program": "dft", "energy_above_hull_meV_per_atom": 230, "magnetic_order": "none"}, "notes_on_the_results": {"notes": ["Every transition is moved up by 0.98 eV, which makes the least direct gap 5.68 eV, as in HSE06. The band gap in HSE06 is 5.64 eV, and without phonons nothing is absorbed between the two.", "The transition across r²SCAN+rVV10's least direct gap, at a point near k = (0, 0.42, 0), is weak: its Kane energy 2|p|²/m is 0.01 eV, as a mean over polarisations. The first transition at that point whose mean Kane energy is 1 eV or more lies 0.23 eV higher.", "The polarisations' onsets lie close together: their spread, from where one reaches 1 per μm to where all do, is 0.03 eV.", "Up to 13 eV, the mean ε₂, smoothed, has peaks of 4.9 at 6.3 eV, 3.9 at 7.7 eV and 2.5 at 10.5 eV.", "The onsets share the error of HSE06's gap. In our tests on crystals other than halides to which it gave 4 to 6 eV, HSE06 missed 14 measured band gaps by 0.4 eV on average, nearly always too narrow, and 28 edges of absorption by as much, either way."]}, "run_times": {"this_property": ["HSE06 single point with band energies (34 atoms, 16 k-points, bands at 4 k-points): 26 s on 16 vCPUs (AMD EPYC).", "r²SCAN+rVV10 single point with independent-particle optics, 2 runs (34 atoms, 60 k-points): 20 s (1 k-point for the optics, 56 empty bands) and 3.1 min (82 empty bands) on 16 vCPUs (AMD EPYC).", "Together these used 63 vCPU-minutes."]}}